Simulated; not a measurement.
{"formula": "C18H12Br2S4", "space_group": "P2_1/c", "property": "spin–orbit splittings at the band edges", "method": {"name": "r²SCAN with spin–orbit coupling", "program": "dft", "known_error": "In our tests on 11 semiconductors with no atom heavier than tellurium, r²SCAN's split-off energies were typically 5% under the measured ones (in Carrier and Wei, arXiv:cond-mat/0403409), while its gaps are usually too narrow, and its spin splittings have had only one test against measurement (Sakano et al., arXiv:1205.3005)."}, "notes": ["The bands, and so the gap, were made self-consistent with spin–orbit coupling, with no atom moved.", "The crystal has an inversion, which with time reversal keeps every level twofold, so no band's spins are split.", "Coordinates of k are in the reciprocal axes of the conventional cell."], "caution": "The crystal's structure or ground state is in some doubt; see the notes after the results.", "structure": {"cell": {"a": 7.017, "b": 10.275, "c": 13.036, "beta": 107.88}, "sites": [["C", "4e", 0.0381, 0.0548, 0.4785], ["C", "4e", 0.0614, 0.2401, 0.3803], ["C", "4e", 0.0632, 0.6432, 0.099], ["C", "4e", 0.2603, 0.2278, 0.4415], ["C", "4e", 0.2654, 0.5905, 0.5294], ["C", "4e", 0.3083, 0.7415, 0.3832], ["C", "4e", 0.3618, 0.544, 0.6299], ["C", "4e", 0.3848, 0.6773, 0.4909], ["C", "4e", 0.4263, 0.194, 0.936], ["H", "4e", 0.0083, 0.1807, 0.8239], ["H", "4e", 0.1134, 0.5655, 0.4835], ["H", "4e", 0.1771, 0.6894, 0.3335], ["H", "4e", 0.2235, 0.6391, 0.138], ["H", "4e", 0.2639, 0.6575, 0.8903], ["H", "4e", 0.4207, 0.743, 0.3407], ["S", "4e", 0.2905, 0.0931, 0.5253], ["S", "4e", 0.3994, 0.1035, 0.8196], ["Br", "4e", 0.2588, 0.0675, 0.2136]], "relaxed_in": "r²SCAN+rVV10", "starting_structure": "a measured one from the Crystallography Open Database"}, "values": {"r²SCAN_gap_without_the_coupling_eV": 1.73, "r²SCAN_gap_with_the_coupling_eV": 1.73, "valence_top_at": "Γ", "conduction_bottom_at": "zone-boundary point k = (0.5, 0, 0)", "valence_spin_splitting_meV": 0, "valence_spin_splitting_coefficient_α_eV_Å": 0, "conduction_spin_splitting_meV": 0, "conduction_spin_splitting_coefficient_α_eV_Å": 0}, "ground_state": {"method": "r²SCAN+rVV10", "program": "dft", "energy_above_hull_meV_per_atom": 194, "magnetic_order": "none"}, "notes_on_the_results": {"notes": ["Without the coupling, neither edge is a threefold level that lies clear of the other bands, so no split-off energy is given.", "The remaining notes are on the crystal's structure and ground state.", "Its volume ends 5% smaller than in the measured structure from which it began. The calculation leaves out thermal and zero-point expansion.", "In our tests on crystals of molecules, so narrow a gap in r²SCAN+rVV10 was typically 25 to 40% narrower than HSE06's, which may itself be too narrow."]}, "run_times": {"this_property": ["r²SCAN single point, 2 runs (72 atoms): 6 s (16 k-points) and 39 s (54 k-points) on 16 vCPUs.", "r²SCAN single point with band energies, 2 runs (72 atoms, 16 k-points): 14 s (bands at 31 k-points) and 50 s (bands at 59 k-points) on 16 vCPUs.", "r²SCAN+SOC single point with band energies (72 atoms, 16 k-points, with a search for the band edges over many further k-points): 29 s on 16 vCPUs (AMD EPYC).", "Together these used 37 vCPU-minutes."]}}